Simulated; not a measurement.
{"formula": "Pd3Te", "space_group": "Fm-3m", "property": "phonon-limited electrical resistivity", "method": {"name": "An attempt at harmonic phonons and their coupling to the electrons by linear response in r²SCAN, without spin–orbit coupling", "program": "dft", "known_error": "In our tests, several metals that have been made had an imaginary phonon in PBEsol, and of the 48 that didn't, three had one in r²SCAN."}, "caution": "The crystal's structure or ground state is in some doubt; see the notes after the results.", "structure": {"cell": {"a": 6.456}, "sites": [["Pd", "4a", 0, 0, 0], ["Pd", "8c", 0.25, 0.25, 0.25], ["Te", "4b", 0.5, 0.5, 0.5]], "relaxed_in": "r²SCAN", "starting_structure": "a calculated one from the Alexandria database"}, "values": {"resistivity_300K_microohm_cm": null}, "ground_state": {"method": "r²SCAN", "program": "dft", "energy_above_hull_meV_per_atom": 60, "magnetic_order": "none"}, "notes_on_the_results": {"notes": ["No value is given. In r²SCAN it has an imaginary harmonic phonon, of 4.2i meV at q = (0.67, 0.67, 0) in the reciprocal axes of the cell that is given. The crystal may distort, or be held by its atoms' own motion, or the functional may be wrong. A mode this small can also come from too few k-points. In that phonon, Pd has 82% of the atoms' mean square displacement and Te 18%. Of the mean square motion between Pd and its nearest neighbours (Pd and Te), nearly all is across the bonds.", "The remaining notes are on the crystal's structure and ground state.", "Another structure of this formula, one from Alexandria in space group I-4, lies 24 meV per atom below the crystal."]}, "run_times": {"this_property": ["r²SCAN single point (4 atoms, 5×5×5 k-mesh): 5 s on 4 vCPUs (Intel Xeon).", "r²SCAN relaxation, 2 runs (4 atoms, 2 steps): 6 s (8×8×8 k-mesh) and 11 s (15×15×15 k-mesh) on 4 vCPUs (Intel Xeon).", "r²SCAN DFPT electron–phonon coupling with its ground state, Boltzmann resistivity and Eliashberg equations, stopped early after an imaginary phonon (4 atoms, 9×9×9 k-mesh, 3×3×3 q-mesh): 41 s on 16 vCPUs (AMD EPYC).", "Together these used 12 vCPU-minutes."]}}